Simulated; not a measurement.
{"formula": "YScMg4", "space_group": "Immm", "property": "magnetic ground state among collinear orders", "method": {"name": "r²SCAN", "program": "dft", "known_error": "On metals with no moment on V to Ni or in an f shell in our tests, it told rightly whether a magnet has a net moment or is an antiferromagnet in 4 of 7, gave moments to 7 of 18 that have no magnetic order, and made weak magnets' moments several times too large. Its competing phases and elements may have used any of our builds. Put on one zero, their energies agreed within 0.13 meV per atom in nine of ten, but about one magnetic run in fifty ended in another state."}, "notes": ["The moments are spins alone, and a site's is that within a sphere whose radius is about 0.4 of its atom's shortest bond."], "caution": "Some of these results are doubtful; see the notes after them.", "values": {"magnetic_order": "antiferromagnetic", "kind_of_order_is_decided_in_this_method": true, "net_moment_μB_per_formula_unit": 0.0, "site_moments_μB": {"Sc": [0.37, -0.37]}, "list_of_orders": [{"order": "the ground state's order (spins opposed in none of the Sc–Sc pairs at 5.15 Å and half at 6.09 Å)", "energy_meV_per_magnetic_atom": -15.7}, {"order": "spins opposed in all of the Sc–Sc pairs at 5.15 Å and half at 6.09 Å", "energy_meV_per_magnetic_atom": -11.8}, {"order": "no moments", "energy_meV_per_magnetic_atom": 0}]}, "structure": {"cell": {"a": 5.149, "b": 6.512, "c": 8.909}, "sites": [["Y", "2a", 0, 0, 0], ["Sc", "2d", 0.5, 0, 0.5], ["Mg", "8l", 0, 0.2482, 0.3335]], "relaxed_in": "r²SCAN", "starting_structure": "a calculated one from the Alexandria database"}, "ground_state": {"method": "r²SCAN", "program": "dft", "energy_above_hull_meV_per_atom": 45}, "notes_on_the_results": {"notes": ["By their coarse meshes of k-points, the list's energies can be several meV off.", "Spins are parallel out to 5.15 Å, and opposed in half of the Sc–Sc pairs at 6.09 Å and in all at 6.51 Å. The spins form alternating (011) layers, 5.3 Å apart. Only some starts reach its moments, and DFT often gives such a metal moments that the real one lacks, so this one's may not be real.", "This is the lowest state found from eight collinear starts. The list's distances and energies, per Sc, are from rougher runs with fewer k-points, on the structure relaxed from parallel spins. With the full k-points, and relaxed only where that promised a gain, this state lies 13.5 meV per Sc below the state without moments. Relaxing this order promised next to no gain, so its structure is the one to which the parallel start relaxed."]}}